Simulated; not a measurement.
{"material": "amorphous Sn₅₇Ga₂₃Ge₂₀ oxide", "nominal_atomic_percent": {"Ga": 7.97, "Ge": 6.93, "O": 65.34, "Sn": 19.76}, "how_its_cells_were_made": "The learned potential PET-MAD-S 1.6 cooled 6 melts of about 101 atoms (starting temperature 3200 to 3500 K) at 70 to 76 K/ps, with its pressure corrected to DFT's, to 45% of their starting temperature, and then to 300 K in a few ps. VASP, in r²SCAN+rVV10 without spin, then relaxed each glass's atoms and volume at 0 K. Springs kept the hot anions from pairing. So fast a quench leaves more disorder than a real glass has, and the composition may really crystallise or unmix.", "cell": "Number 1 of 6. One cell's values scatter about the glass's.", "atoms_in_the_cell": {"Ga": 8, "Ge": 7, "O": 66, "Sn": 20}, "structure": {"method": "A learned potential's quench, last relaxed in r²SCAN+rVV10 by our DFT code.", "cubic_cell_side_angstrom": 10.875, "positions_angstrom": {"Ga": [[8.64, 10.83, 9.45], [2.59, 8.64, 7.72], [2.29, 4.74, 4.32], [4.95, 5.33, 2.71], [1.32, 2.38, 9.34], [4.12, 10.56, 5.59], [7.89, 3.07, 4.06], [2.35, 7.74, 3.2]], "Ge": [[9.76, 5.63, 5.24], [7.93, 9.51, 1.33], [1.15, 10.11, 5.07], [9.79, 2.99, 6.91], [7.0, 4.96, 0.02], [0.06, 5.42, 2.4], [0.66, 10.23, 10.02]], "O": [[10.51, 1.06, 1.57], [6.95, 8.23, 2.14], [5.56, 8.87, 4.56], [7.63, 0.5, 7.95], [1.88, 0.71, 10.17], [6.71, 5.31, 1.76], [6.98, 5.79, 9.37], [7.69, 9.65, 10.51], [2.45, 4.33, 6.18], [4.05, 4.08, 3.78], [2.49, 1.47, 2.43], [4.29, 10.17, 0.96], [10.29, 9.12, 10.7], [4.42, 0.1, 3.8], [2.36, 6.77, 10.51], [9.4, 6.27, 1.98], [1.01, 9.34, 8.4], [7.97, 10.26, 5.22], [8.69, 4.4, 0.07], [1.85, 9.19, 0.19], [1.81, 4.74, 2.46], [8.33, 4.88, 4.32], [10.36, 0.49, 9.38], [6.26, 7.89, 7.11], [5.47, 7.53, 10.66], [0.4, 5.37, 0.5], [4.24, 5.37, 1.1], [3.99, 1.77, 5.7], [6.77, 10.77, 1.97], [8.82, 7.4, 4.51], [2.04, 9.43, 3.78], [3.08, 6.55, 4.42], [9.65, 6.35, 6.81], [9.37, 9.48, 2.32], [6.27, 2.37, 4.63], [4.94, 1.27, 10.22], [6.08, 3.48, 10.69], [8.91, 9.1, 7.99], [8.15, 1.46, 10.68], [9.06, 3.78, 8.25], [10.44, 4.04, 5.72], [2.15, 0.16, 6.15], [10.8, 0.28, 4.31], [4.86, 2.08, 1.84], [3.92, 8.49, 8.92], [4.36, 6.26, 7.11], [7.83, 2.56, 2.26], [1.61, 2.76, 4.48], [5.62, 10.82, 6.62], [3.97, 5.0, 9.24], [10.8, 3.0, 10.37], [3.5, 8.86, 6.15], [2.84, 3.02, 10.74], [5.81, 3.12, 7.72], [0.33, 5.8, 4.19], [1.58, 7.09, 7.37], [1.22, 4.46, 8.87], [0.93, 7.23, 2.18], [0.4, 2.11, 7.41], [10.36, 6.79, 9.41], [3.91, 7.97, 2.19], [8.46, 2.31, 5.87], [10.36, 3.58, 2.53], [5.89, 6.23, 4.03], [10.85, 8.93, 5.69], [2.9, 2.38, 8.24]], "Sn": [[9.37, 9.34, 4.27], [2.49, 4.91, 0.47], [4.78, 7.31, 5.45], [6.47, 1.64, 0.81], [9.43, 2.6, 0.92], [3.34, 1.08, 0.67], [10.18, 4.79, 9.56], [4.35, 2.12, 3.75], [2.17, 2.29, 6.37], [3.7, 8.34, 0.12], [4.6, 3.05, 9.26], [7.28, 9.6, 6.94], [5.45, 6.95, 8.78], [10.48, 7.92, 7.68], [7.73, 6.52, 3.05], [0.63, 1.84, 3.04], [6.57, 1.74, 6.61], [5.24, 9.49, 2.69], [2.59, 5.43, 7.8], [0.5, 7.53, 0.24]]}}, "density": {"method": "The volume that VASP's r²SCAN+rVV10 gave after the learned potential's quench.", "known_error": "It was 4% from the measured density (root mean square) in 45 oxide glasses and dense films.", "g_per_cm3": 5.81}, "thermal_conductivity": {"method": "Calculated by the harmonic theory of Allen and Feldman, in r²SCAN+rVV10 without spin, by our plane-wave PAW DFT code. That relaxed the cell's atoms again at its volume, to 0.003 eV/Å, and found its force constants by perturbation theory, at 500 eV and Γ. They were interpolated to 4×4×4 wavevectors, with the long-ranged forces of the Born charges. A mode's diffusivity sums its couplings to the others by the heat flux, and we gave that sum's delta function a Gaussian's standard deviation of 1.1 meV, which is four spacings of the lower half of the modes. The modes have Bose–Einstein statistics, and the structure is frozen at every temperature. Anharmonicity, the long free paths of sound waves, any electrons' heat and a film's interfaces are left out.", "known_error": "It usually reads low, and it failed its check on films. For about 55 bulk oxide glasses at room temperature, it gave a median 0.8 of the measured value, and 0.65 to 1.1 for eight in ten. About a quarter of those were measured as diffusivities, which we multiplied by our own heat capacities. For 19 oxide and nitride films the median was 0.8 too, but that range was 0.5 to 1.6, and it predicted the changes between one laboratory's films no better than assuming none. In–Zn and In–Ga–Zn oxides read 0.45 to 0.75, and no oxide of Hf or Zr could be checked. Other temperatures are nearly unchecked, and the cold values can be much lower still, as Si₃N₄'s was at 100 K.", "at_300_k_w_per_m_k": 0.738, "along_x_y_and_z_at_300_k_w_per_m_k": [0.748, 0.727, 0.737], "by_temperature_w_per_m_k": {"100 K": 0.398, "150 K": 0.532, "200 K": 0.624, "250 K": 0.69, "300 K": 0.738, "400 K": 0.798, "500 K": 0.831, "600 K": 0.852}}, "dielectric_response": {"method": "Perturbation theory in r²SCAN+rVV10 by our DFT code, on a shifted 2×2×2 mesh, with the ions' part from the harmonic modes at Γ. One soft mode can dominate that part in a cell.", "known_error": "These weren't themselves checked against measurements. In 356 oxide cells both constants were a median 2% above those of a method in VASP, whose static constant erred by about 25% against measured oxides. That one was 1.6 to 1.8 times too high for five of nine films with much La or Zr, and only 0.4 to 0.6 of the four highest measured constants, those of Nb₂O₅, SrTa₂O₆, LaLuO₃ and a bismuth borate.", "electronic_dielectric_constant": 3.87, "static_dielectric_constant": 12.9, "mean_born_charges_e": {"Ga": 3.12, "Ge": 3.57, "O": -1.99, "Sn": 4.06}}, "run_times": ["r²SCAN+rVV10 relaxation, perturbation theory with a field and Allen–Feldman sums in our DFT code (101 atoms): 683 s on 16 vCPUs (AMD EPYC)."]}